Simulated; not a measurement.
{"series": "A free film of monoclinic (P2₁/c) Hf0.5Zr0.5O2 with (111) faces, 5 layers of cations thick, bare", "what_changes": "the strain", "about": "These values are gathered from the members' own records, and the series may have further members that aren't given here. A pair of members is compared in the methods that have both. The methods disagree on it if two put it in opposite orders, each by more than any stated margin, and it's otherwise too close to tell if one is within that margin. Signs are counted likewise. A percentage is null where the mean size is within the margin. Agreement between methods doesn't show that they're right.", "quantities": [{"quantity": "the mean surface energy of its two faces, in J/m²", "methods_and_checks": ["Single points, in VASP unless another code is named, on r²SCAN+rVV10 structures that the learned potential PET-MAD searched, at 0 K with static nuclei. One-shot HSE06 is HSE06's energy and levels on r²SCAN+rVV10's orbitals, without self-consistency. r²SCAN+rVV10's bare surface energies, as means over Wulff shapes, against 17 measured on oxides, nearly all by calorimetry on powders: 28% off on average (our mark is 25%), and 7 are too large in size; the changes between them are 79% off (mark 50%), and 37 of 49 go the right way. This missed our marks. The measurements disagree too: monoclinic ZrO2 has 3.45 J/m² by its heat of solution (Radha et al., 2009), and 1.93 by that of adsorbing water (Drazin and Castro, 2015). r²SCAN+rVV10's shifts of the outer atoms, against 18 from diffraction on TiO2, Al2O3, MgO and ZnO: 64% off on average (our mark is 40%), and 12 are too large in size; 16 of 18 have the right sign. This missed our marks. A search with twice the effort, from another seed, found a lower form, by over 0.02 J/m², in 0 of 40 bare films that keep their phase. The largest gain was 0.00 J/m², or 0% of their mean surface energy. The records give the forms so found, but a film with no such start may have missed as much."], "members": [{"member": "at -3% biaxial strain", "r²SCAN+rVV10": 1.544, "r²SCAN": 1.288, "PBEsol": 1.249, "LDA": 1.519, "one-shot HSE06": 1.164}, {"member": "at -1.5% biaxial strain", "r²SCAN+rVV10": 1.595, "r²SCAN": 1.351, "PBEsol": 1.284, "LDA": 1.531, "one-shot HSE06": 1.227}, {"member": "at its crystal's own lattice", "r²SCAN+rVV10": 1.643, "r²SCAN": 1.41, "PBEsol": 1.34, "LDA": 1.579, "one-shot HSE06": 1.294}, {"member": "at +1.5% biaxial strain", "r²SCAN+rVV10": 1.691, "r²SCAN": 1.466, "PBEsol": 1.393, "LDA": 1.627, "one-shot HSE06": 1.356}, {"member": "at +3% biaxial strain", "r²SCAN+rVV10": 1.727, "r²SCAN": 1.507, "PBEsol": 1.428, "LDA": 1.659, "one-shot HSE06": 1.394}, {"member": "with its lattice free", "r²SCAN+rVV10": 1.582, "r²SCAN": 1.361, "PBEsol": 1.278, "LDA": 1.474, "one-shot HSE06": 1.227}], "agreement": {"margin": 0.02, "all methods": {"on_each_member's_sign": {"agree": 6, "disagree": 0}, "on_each_pair's_order": {"agree": 12, "disagree": 1, "too_close_to_tell": 2}}, "r²SCAN against r²SCAN+rVV10": {"on_each_member's_sign": {"agree": 6, "disagree": 0}, "on_each_pair's_order": {"agree": 14, "disagree": 0, "too_close_to_tell": 1}, "mean_difference": -0.233, "mean_absolute_difference_as_percent_of_the_mean_size": 14.3, "mean_absolute_difference_in_changes_between_members_as_percent_of_their_mean_size": 19.9}, "PBEsol against r²SCAN+rVV10": {"on_each_member's_sign": {"agree": 6, "disagree": 0}, "on_each_pair's_order": {"agree": 14, "disagree": 0, "too_close_to_tell": 1}, "mean_difference": -0.302, "mean_absolute_difference_as_percent_of_the_mean_size": 18.5, "mean_absolute_difference_in_changes_between_members_as_percent_of_their_mean_size": 7.9}, "LDA against r²SCAN+rVV10": {"on_each_member's_sign": {"agree": 6, "disagree": 0}, "on_each_pair's_order": {"agree": 12, "disagree": 1, "too_close_to_tell": 2}, "mean_difference": -0.0655, "mean_absolute_difference_as_percent_of_the_mean_size": 4.0, "mean_absolute_difference_in_changes_between_members_as_percent_of_their_mean_size": 33.1}, "one-shot HSE06 against r²SCAN+rVV10": {"on_each_member's_sign": {"agree": 6, "disagree": 0}, "on_each_pair's_order": {"agree": 14, "disagree": 0, "too_close_to_tell": 1}, "mean_difference": -0.353, "mean_absolute_difference_as_percent_of_the_mean_size": 21.7, "mean_absolute_difference_in_changes_between_members_as_percent_of_their_mean_size": 26.4}}}, {"quantity": "the film's energy over the compound's usual crystal, in meV per cation", "methods_and_checks": ["Single points, in VASP unless another code is named, on r²SCAN+rVV10 structures that the learned potential PET-MAD searched, at 0 K with static nuclei. One-shot HSE06 is HSE06's energy and levels on r²SCAN+rVV10's orbitals, without self-consistency. r²SCAN+rVV10's bare surface energies, as means over Wulff shapes, against 17 measured on oxides, nearly all by calorimetry on powders: 28% off on average (our mark is 25%), and 7 are too large in size; the changes between them are 79% off (mark 50%), and 37 of 49 go the right way. This missed our marks. The measurements disagree too: monoclinic ZrO2 has 3.45 J/m² by its heat of solution (Radha et al., 2009), and 1.93 by that of adsorbing water (Drazin and Castro, 2015). r²SCAN+rVV10's shifts of the outer atoms, against 18 from diffraction on TiO2, Al2O3, MgO and ZnO: 64% off on average (our mark is 40%), and 12 are too large in size; 16 of 18 have the right sign. This missed our marks. A search with twice the effort, from another seed, found a lower form, by over 0.02 J/m², in 0 of 40 bare films that keep their phase. The largest gain was 0.00 J/m², or 0% of their mean surface energy. The records give the forms so found, but a film with no such start may have missed as much."], "members": [{"member": "at -3% biaxial strain", "r²SCAN+rVV10": 512.0, "r²SCAN": 453.1, "PBEsol": 425.3, "LDA": 471.3, "one-shot HSE06": 411.6}, {"member": "at -1.5% biaxial strain", "r²SCAN+rVV10": 489.7, "r²SCAN": 424.3, "PBEsol": 397.1, "LDA": 454.4, "one-shot HSE06": 384.8}, {"member": "at its crystal's own lattice", "r²SCAN+rVV10": 502.5, "r²SCAN": 431.2, "PBEsol": 409.6, "LDA": 482.6, "one-shot HSE06": 395.6}, {"member": "at +1.5% biaxial strain", "r²SCAN+rVV10": 548.2, "r²SCAN": 471.0, "PBEsol": 453.4, "LDA": 543.2, "one-shot HSE06": 439.3}, {"member": "at +3% biaxial strain", "r²SCAN+rVV10": 620.2, "r²SCAN": 536.5, "PBEsol": 520.4, "LDA": 627.2, "one-shot HSE06": 505.7}, {"member": "with its lattice free", "r²SCAN+rVV10": 483.8, "r²SCAN": 416.0, "PBEsol": 390.6, "LDA": 450.8, "one-shot HSE06": 375.3}], "agreement": {"margin": 3.0, "all methods": {"on_each_member's_sign": {"agree": 6, "disagree": 0}, "on_each_pair's_order": {"agree": 14, "disagree": 1}}, "r²SCAN against r²SCAN+rVV10": {"on_each_member's_sign": {"agree": 6, "disagree": 0}, "on_each_pair's_order": {"agree": 15, "disagree": 0}, "mean_difference": -70.7, "mean_absolute_difference_as_percent_of_the_mean_size": 13.4, "mean_absolute_difference_in_changes_between_members_as_percent_of_their_mean_size": 18.8}, "PBEsol against r²SCAN+rVV10": {"on_each_member's_sign": {"agree": 6, "disagree": 0}, "on_each_pair's_order": {"agree": 15, "disagree": 0}, "mean_difference": -93.3, "mean_absolute_difference_as_percent_of_the_mean_size": 17.7, "mean_absolute_difference_in_changes_between_members_as_percent_of_their_mean_size": 8.4}, "LDA against r²SCAN+rVV10": {"on_each_member's_sign": {"agree": 6, "disagree": 0}, "on_each_pair's_order": {"agree": 14, "disagree": 1}, "mean_difference": -21.1, "mean_absolute_difference_as_percent_of_the_mean_size": 4.5, "mean_absolute_difference_in_changes_between_members_as_percent_of_their_mean_size": 39.5}, "one-shot HSE06 against r²SCAN+rVV10": {"on_each_member's_sign": {"agree": 6, "disagree": 0}, "on_each_pair's_order": {"agree": 15, "disagree": 0}, "mean_difference": -107.0, "mean_absolute_difference_as_percent_of_the_mean_size": 20.4, "mean_absolute_difference_in_changes_between_members_as_percent_of_their_mean_size": 9.7}}}, {"quantity": "the film's gap, in eV", "methods_and_checks": ["Single points, in VASP unless another code is named, on r²SCAN+rVV10 structures that the learned potential PET-MAD searched, at 0 K with static nuclei. One-shot HSE06 is HSE06's energy and levels on r²SCAN+rVV10's orbitals, without self-consistency. The crystals' ionisation energies in HSE06, one-shot or self-consistent, against 9 from photoemission on oxides and GaN: 7% off on average (our mark is 10%), and 3 are too large in size; the changes between them are 71% off (mark 50%), and 24 of 27 go the right way. This missed our marks. A search with twice the effort, from another seed, found a lower form, by over 0.02 J/m², in 0 of 40 bare films that keep their phase. The largest gain was 0.00 J/m², or 0% of their mean surface energy. The records give the forms so found, but a film with no such start may have missed as much. One-shot gaps are wider than self-consistent ones by 10% in TiO2, 32% in CeO2, and within 5% of them in our other compounds that had both."], "members": [{"member": "at -3% biaxial strain", "r²SCAN+rVV10": 4.6, "one-shot HSE06": 5.81}, {"member": "at -1.5% biaxial strain", "r²SCAN+rVV10": 4.32, "one-shot HSE06": 5.52}, {"member": "at its crystal's own lattice", "r²SCAN+rVV10": 4.26, "one-shot HSE06": 5.46}, {"member": "at +1.5% biaxial strain", "r²SCAN+rVV10": 4.23, "one-shot HSE06": 5.43}, {"member": "at +3% biaxial strain", "r²SCAN+rVV10": 4.23, "one-shot HSE06": 5.44}, {"member": "with its lattice free", "r²SCAN+rVV10": 4.31, "one-shot HSE06": 5.52}], "agreement": {"margin": 0.05, "one-shot HSE06 against r²SCAN+rVV10": {"on_each_member's_sign": {"agree": 6, "disagree": 0}, "on_each_pair's_order": {"agree": 10, "disagree": 0, "too_close_to_tell": 5}, "mean_difference": 1.2, "mean_absolute_difference_as_percent_of_the_mean_size": 27.9, "mean_absolute_difference_in_changes_between_members_as_percent_of_their_mean_size": 4.1}}}, {"quantity": "the crystal's ionisation energy through the film's faces, as their mean, in eV", "methods_and_checks": ["Single points, in VASP unless another code is named, on r²SCAN+rVV10 structures that the learned potential PET-MAD searched, at 0 K with static nuclei. One-shot HSE06 is HSE06's energy and levels on r²SCAN+rVV10's orbitals, without self-consistency. The crystals' ionisation energies in HSE06, one-shot or self-consistent, against 9 from photoemission on oxides and GaN: 7% off on average (our mark is 10%), and 3 are too large in size; the changes between them are 71% off (mark 50%), and 24 of 27 go the right way. This missed our marks. A search with twice the effort, from another seed, found a lower form, by over 0.02 J/m², in 0 of 40 bare films that keep their phase. The largest gain was 0.00 J/m², or 0% of their mean surface energy. The records give the forms so found, but a film with no such start may have missed as much. One-shot gaps are wider than self-consistent ones by 10% in TiO2, 32% in CeO2, and within 5% of them in our other compounds that had both."], "members": [{"member": "at -3% biaxial strain", "r²SCAN+rVV10": 7.58, "one-shot HSE06": 8.32}, {"member": "at -1.5% biaxial strain", "r²SCAN+rVV10": 7.45, "one-shot HSE06": 8.18}, {"member": "at its crystal's own lattice", "r²SCAN+rVV10": 7.28, "one-shot HSE06": 8.01}, {"member": "at +1.5% biaxial strain", "r²SCAN+rVV10": 7.14, "one-shot HSE06": 7.87}, {"member": "at +3% biaxial strain", "r²SCAN+rVV10": 7.07, "one-shot HSE06": 7.8}, {"member": "with its lattice free", "r²SCAN+rVV10": 7.26, "one-shot HSE06": 7.99}], "agreement": {"margin": 0.05, "one-shot HSE06 against r²SCAN+rVV10": {"on_each_member's_sign": {"agree": 6, "disagree": 0}, "on_each_pair's_order": {"agree": 14, "disagree": 0, "too_close_to_tell": 1}, "mean_difference": 0.732, "mean_absolute_difference_as_percent_of_the_mean_size": 10.0, "mean_absolute_difference_in_changes_between_members_as_percent_of_their_mean_size": 1.4}}}, {"quantity": "the mean surface stress, in N/m", "methods_and_checks": ["Single points, in VASP unless another code is named, on r²SCAN+rVV10 structures that the learned potential PET-MAD searched, at 0 K with static nuclei. One-shot HSE06 is HSE06's energy and levels on r²SCAN+rVV10's orbitals, without self-consistency. It hasn't been checked against measurements. A search with twice the effort, from another seed, found a lower form, by over 0.02 J/m², in 0 of 40 bare films that keep their phase. The largest gain was 0.00 J/m², or 0% of their mean surface energy. The records give the forms so found, but a film with no such start may have missed as much."], "members": [{"member": "at -3% biaxial strain", "r²SCAN+rVV10": 5.21}, {"member": "at -1.5% biaxial strain", "r²SCAN+rVV10": 3.2}, {"member": "at its crystal's own lattice", "r²SCAN+rVV10": 3.25}, {"member": "at +1.5% biaxial strain", "r²SCAN+rVV10": 3.19}, {"member": "at +3% biaxial strain", "r²SCAN+rVV10": 2.54}]}]}